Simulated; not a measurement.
{"formula": "SrCaSn6", "space_group": "P4/mmm", "property": "relaxed structure and formation energy", "method": {"name": "r²SCAN", "program": "dft", "known_error": "On alloys and other crystals with few anions or none in our tests, it missed measured formation enthalpies by 0.05 eV per atom and volumes by 1.5% on average. Its competing phases and elements may have used any of our builds. Put on one zero, their energies agreed within 0.13 meV per atom in nine of ten, but about one magnetic run in fifty ended in another state."}, "notes": ["A learned potential took the relaxation's first steps, and DFT finished it. No distortion of lower symmetry was looked for, except any that an order of spins or orbitals brings, so the crystal may be unstable against one.", "The values with spin–orbit coupling rest on a further run, with no atom moved. All the others leave it out.", "The hull is built from a list of measured and predicted phases of these elements, in the same method. Most of those were relaxed by a learned potential and then loosely by DFT, which in a few left the potential's cell as it was.", "The states at the Fermi level are averaged over about 0.1 eV.", "A label such as Sn1 counts that element's sites, in the structure's order.", "The formation energy is relative to fcc Sr (ferromagnetic in r²SCAN, unlike the real metal; the moments lower that metal by about 8 meV per Sr atom), fcc Ca and grey Sn.", "Our list of phases has no other structure of this formula, so none was compared.", "r²SCAN puts grey tin, the reference for Sn, about 0.1 eV per atom too far below white tin, the metal (against the real difference in Mehl et al., arXiv:2010.07168). So a metal's formation energy can be about 0.1 eV too high for each Sn atom, as our fit to measured intermetallics also finds, with a wide scatter. That changes its energy above the hull only where elemental Sn is a competing phase."], "structure": {"cell": {"a": 4.802, "c": 9.557}, "sites": [["Sr", "1a", 0, 0, 0], ["Ca", "1b", 0, 0, 0.5], ["Sn", "1c", 0.5, 0.5, 0], ["Sn", "1d", 0.5, 0.5, 0.5], ["Sn", "4i", 0, 0.5, 0.2561]], "relaxed_in": "r²SCAN", "before_relaxation": {"source": "a calculated one from the Alexandria database", "space_group": "P4/mmm", "cell": {"a": 4.815, "c": 9.606}, "sites": [["Sr", "1a", 0, 0, 0], ["Ca", "1b", 0, 0, 0.5], ["Sn", "1c", 0.5, 0.5, 0], ["Sn", "1d", 0.5, 0.5, 0.5], ["Sn", "4i", 0, 0.5, 0.2559]]}}, "values": {"formation_energy_eV_per_atom": -0.363, "energy_above_hull_meV_per_atom": 69, "cohesive_energy_eV_per_atom": 3.29, "band_gap_eV": 0.0, "states_at_fermi_level_per_eV_per_atom": 0.24, "unenhanced_sommerfeld_coefficient_mJ_per_K2_per_mol_of_atoms": 0.58, "density_g_per_cm3": 6.33, "volume_Å3_per_atom": 27.54, "magnetic_order": "none", "formation_energy_with_spin_orbit_eV_per_atom": -0.362, "band_gap_with_spin_orbit_eV": 0.0, "states_at_fermi_level_with_spin_orbit_per_eV_per_atom": 0.25, "dimensions_of_bonding": 3, "is_polar": false, "nearest_neighbours_Å": {"Ca–Sn": 3.35, "Sn–Sn": 3.35, "Sr–Sn": 3.4}, "neighbours": {"Sr": "12 Sn (4 at 3.40 and 8 at 3.43 Å) [cuboctahedron]", "Ca": "12 Sn (8 at 3.35 and 4 at 3.40 Å) [cuboctahedron]", "Sn1": "4 Sr at 3.40 Å and 8 Sn at 3.43 Å [cuboctahedron]", "Sn2": "8 Sn at 3.35 Å and 4 Ca at 3.40 Å", "Sn3": "2 Ca at 3.35 Å, 8 Sn (2 at 3.35, 4 at 3.40 and 2 at 3.43 Å) and 2 Sr at 3.43 Å [cuboctahedron]"}, "lowest_mixture_of_other_formulas": [{"formula": "CaSn2", "space_group": "R-3m", "share_of_atoms": 0.375, "formation_energy_eV_per_atom": -0.548, "structure_is_by_analogy": true}, {"formula": "SrSn2", "space_group": "P6_3mc", "share_of_atoms": 0.375, "formation_energy_eV_per_atom": -0.604, "structure_is_by_analogy": true}, {"formula": "Sn", "share_of_atoms": 0.25}], "energy_above_that_mixture_meV_per_atom": 69}, "notes_on_the_results": {"notes": ["The relaxed crystal is itself among the listed phases, one built by analogy with a form of SrCaPb₆.", "No moments survive from a start with parallel spins.", "Its electrons could fill whole bands, but these overlap the next by at least 0.84 eV."]}, "run_times": {"relaxation_and_ground_state": ["The learned potential PET-MAD, first guess at the structure, which DFT may not use (8 atoms): 12 s on 4 vCPUs (AMD EPYC).", "r²SCAN single point, 4 runs (8 atoms): from 8 s (144 k-points, light settings) to 16 s (400 k-points) on 4 vCPUs (AMD EPYC), summing to 49 s.", "r²SCAN relaxation (8 atoms, 192 k-points, 3 steps): 14 s on 4 vCPUs (AMD EPYC).", "r²SCAN single point with band energies (8 atoms, 192 k-points, bands at 121 k-points): 8 s on 16 vCPUs (AMD EPYC).", "r²SCAN single point with density of states (8 atoms, 108 k-points, 864-point k-mesh for the density of states): 15 s on 4 vCPUs (AMD EPYC).", "r²SCAN+SOC single point with density of states (8 atoms, 108 k-points, 864-point k-mesh for the density of states): 32 s on 16 vCPUs (AMD EPYC).", "Together these used 17 vCPU-minutes."]}}